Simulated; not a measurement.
{"formula": "Pb3V2O8", "space_group": "C2", "property": "orbital make-up of the electronic states", "method": {"name": "r²SCAN, with Löwdin's projections of the states", "program": "our DFT code", "known_error": "In our tests on 61 crystals, our DFT code and VASP agreed within 0.05 eV on a centre and 1 point on a share nine times in ten, but another choice of orbitals often changes a share by 10 to 60% of itself, and typically moves a centre by 0.1 eV, or by 0.3 for an early metal's d and 0.7 for a metal's p."}, "notes": ["Our DFT code projects the states on free atoms' orbitals, made orthogonal by Löwdin's method, and our own script averages over energy, so counts and shares are approximate.", "A shell's centre is the mean energy of the middle 80% of its filled states, over all its element's atoms, and its marks are the means around their 10% and 90% points. Its count includes its share of the bonds, so a formally empty shell has one too.", "What a shell has below the lowest energy that is counted, as in the 2s bands of N, O and F, is left out, so its count can be short.", "Energies are from the valence-band top, and states are counted down to −12 eV, or −17 for Pb 6s. A shell may have gaps between its marks, so its centre is a mean and needn't be a level. Weight in a distant band can pull a mark far out, and the centre too.", "The shares of the highest filled and the lowest empty state are means over any states that are degenerate with them. Those within 0.3 eV can differ, since a flatter band nearby can outweigh that state.", "The rest of the states lies in shells that aren't named, such as most elements' outer s, or in no orbital, as between the atoms. Most metals' empty p shells aren't projected on, so their neighbours' counts and shares take in part of that weight.", "These states are calculated without spin–orbit coupling, which would split Pb 6p.", "The remaining notes are on the crystal's structure and ground state.", "In our tests on thirteen oxides of pentavalent V, the gap in r²SCAN was from 13% narrower than the measured one to 30% wider, and more often wider.", "With spin–orbit coupling a gap in r²SCAN is usually too narrow, so it needn't be nearer the real one than the gap without."], "structure": {"cell": {"a": 9.405, "b": 6.298, "c": 7.483, "beta": 116.19}, "sites": [["Pb", "2a", 0, 0, 0], ["Pb", "4c", 0.2244, 0.946, 0.6187], ["V", "4c", 0.0937, 0.5054, 0.7982], ["O", "4c", 0.026, 0.2868, 0.2933], ["O", "4c", 0.0381, 0.7097, 0.2335], ["O", "4c", 0.2045, 0.5603, 0.6733], ["O", "4c", 0.2249, 0.4579, 0.0392]], "relaxed_in": "r²SCAN", "starting_structure": "a calculated one from the Materials Project"}, "values": {"filled_shells": {"Pb 6s": {"electrons_per_atom": 1.8, "centre_eV": -5.29, "lower_mark_eV": -7.1, "upper_mark_eV": -0.7}, "Pb 6p": {"electrons_per_atom": 0.9, "centre_eV": -3.12, "lower_mark_eV": -4.5, "upper_mark_eV": -1.2}, "V 3d": {"electrons_per_atom": 2.9, "centre_eV": -3.2, "lower_mark_eV": -4.6, "upper_mark_eV": -1.7}, "O 2p": {"electrons_per_atom": 4.8, "centre_eV": -2.29, "lower_mark_eV": -4.3, "upper_mark_eV": -0.8}}, "shares_within_0.3_eV_of_the_valence_band_top_percent": {"O 2p": 72, "Pb 6s": 20, "Pb 6p": 4, "V 3d": 3, "the rest": 2}, "shares_within_0.3_eV_of_the_conduction_band_bottom_percent": {"V 3d": 63, "Pb 6p": 20, "O 2p": 14, "the rest": 3}, "shares_of_the_highest_filled_state_percent": {"O 2p": 71, "Pb 6s": 23, "Pb 6p": 4, "the rest": 2}, "shares_of_the_lowest_empty_state_percent": {"V 3d": 67, "Pb 6p": 21, "O 2p": 10, "the rest": 1}}, "ground_state": {"method": "r²SCAN", "program": "our DFT code", "energy_above_hull_meV_per_atom": 0, "magnetic_order": "none"}, "run_times": {"this_property": ["Our DFT code, r²SCAN single point with density of states (13 atoms, 100 k-points, 1,089-point k-mesh for the density of states): 40 s on 16 vCPUs (AMD EPYC)."]}}